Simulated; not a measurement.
{"subject": "Diffusion of one Mo adatom on Co(0001) with Si in a quarter of its top layer", "series": ["Adatoms on Co(0001) with Si in a quarter of its top layer, in which the adatom changes", "Mo adatoms on Co(0001), with a solute in a quarter of its top layer, in which the solute changes"], "substrate": "The cell has Co₆₀Si₄ and one adatom, in 10.06 × 10.06 Å at 60°, and is 22.0 Å high. It was cut from the hcp crystal (a = 2.516 Å in RPBE, and r²SCAN+rVV10's c/a of 1.626), with close-packed rows along x, and its lowest 32 atoms are held. The added element's arrangement is a chosen model, p(2×2), and wasn't compared with others, such as mixed, clustered or misfitted ones. In RPBE the slab's moments of over 0.3 μB are all parallel. The clean slab was relaxed in each semilocal method, also from one random shake, which found nothing lower by over 0.02 eV. No other reconstruction was tried, whatever the real face does.", "method": {"RPBE": "Plane-wave PAW in the DFT code, with a cutoff of 420 eV (the middle of a smooth one), 3 × 3 k-points centred on Γ, Gaussian smearing of 0.15 eV extrapolated to zero, and a dipole correction. Spin is collinear, with a free moment. Each site and saddle is converged to 0.03 eV/Å on DFT's own forces, and each saddle's DFT curvature along its path is negative or nearly zero, unless a doubt says otherwise. Forces had an SCF tolerance of 1e-6 eV an atom, which is looser than the default. Each energy had the default, and the program's search for lower electronic states. In a magnetic slab that search keeps the order of the slab's moments.", "r²SCAN+rVV10": "Converged in the same way at its own lattice constant (-2.1%), with a cutoff of 510 eV. Its points began at RPBE's, and it had no search of its own for other sites or paths.", "search": "The learned potential PET-OMat-S v1.0.0, corrected to this case's 18 RPBE points, proposed the structures. From 10 unlike places it found 4 sites and traced 5 paths between sites, and 6 exchanges with one surface atom, of which DFT followed the lowest if it came within about 0.6 eV of the hops. Every energy here is DFT's, but which sites a saddle joins, and the stability of each point in other directions, rest on that corrected potential. An exchange that DFT didn't follow can still end far below the adatom's lowest site.", "left_out": "The energies have no zero-point or thermal part, and no spin–orbit coupling. The cell is neutral, and the surface has no defects but those named."}, "known_errors": ["No measurement on a strained, capped, alloyed or partly covered metal was compared. Against 87 measured barriers on flat faces, mostly of metals, r²SCAN+rVV10's median error is 26% (0.08 eV), more often too high than too low, which misses our mark of 20%. Between cases that share an adatom or a substrate and differ by over 0.1 eV, it has the right order in 169 of 186 pairs, with a mean error of 47% of the mean difference. The measurements have errors too, and those of different laboratories sometimes differ severalfold. On the 67 that all three have, the median errors are 25% in r²SCAN+rVV10, 26% in PBEsol and 19% in RPBE.", "Against 26 measured adsorption energies of metal atoms, nearly all on metals, r²SCAN+rVV10's median error is 26% (0.53 eV; always guessing the measured median gives 15%), and it binds too strongly in 21. That misses our mark of 10%.", "A harder search from other starts, begun on another potential, was made for 24 random cases of this sort. It changed none of 31 barriers by over 0.03 eV, and 2 more had a value in only one of the searches. Rearranged structures are only met by chance, and it met one over 0.1 eV below the usual search's lowest in 1 of those cases. In one its lowest site was 1.6 eV (20%) higher.", "In 15 random cases on flat metals, two more layers with a finer k-mesh and more vacuum changed barriers by a mean of 0.01 eV (2% of their mean size) and at most 0.03 eV, and adsorption energies by a mean of 0.04 eV (1% or less of their mean size) and at most 0.14 eV. In 1 case the larger cell gave no barrier. In one more the two cells' lowest sites were unlike structures, 2.8 eV apart.", "In 11 random cases on flat metals, a wider cell changed barriers by a mean of 0.01 eV (3% of their mean size) and at most 0.07 eV, and adsorption energies by a mean of 0.04 eV (1% of their mean size) and at most 0.11 eV. In one more the two cells' lowest sites were unlike structures, 1.1 eV apart."], "meanings": "An adsorption energy is from the clean slab and the free atom, and is negative where the atom binds. A barrier for hopping is the highest saddle on the lowest route that was found from the adatom's lowest site to a copy of it, less that site's energy. A structure counts as rearranged, and not as a site, if an atom of the slab has left its place, or if the adatom lies over 2 Å below where it would touch the slab from above (by covalent radii).", "energies_eV": {"barrier for hopping, in the easiest direction": {"RPBE": 0.191, "r²SCAN+rVV10": 0.151}, "adsorption energy": {"RPBE": -3.217, "r²SCAN+rVV10": -2.741}}, "rates_per_second": {"about": "At 25, 100, 250 and 400 °C, for crossing one copy of that saddle from the site that its barrier counts from, by transition-state theory with no tunnelling or recrossing. Every method takes RPBE's prefactors, which treat the adatom alone, on a held slab, as a quantum harmonic oscillator. The prefactors haven't been checked against measurements, and an error of 0.1 eV in a barrier changes a rate 49-fold at 25 °C and 5.6-fold at 400 °C.", "hopping, in the easiest direction": {"prefactor": "3.5e12, 3.5e12, 3.5e12, 3.4e12 (from vibrations of 3.4, 3.9 and 6.4 THz at the site, and 3.9 and 6.4 THz across the saddle)", "note": "The barrier is under 3 kT from 400 °C in r²SCAN+rVV10. The motion is then no longer by separate hops, and the rate is only a scale.", "RPBE": "2.1e9, 9.1e9, 5.0e10, 1.3e11", "r²SCAN+rVV10": "9.8e9, 3.2e10, 1.2e11, 2.6e11"}}, "routes_in_RPBE": {"barrier for hopping, in the easiest direction": "Routes of this height span the whole plane. On the corrected potential one of them has 4 moves, of 1.3, 1.3, 1.6 and 1.5 Å, and advances by (-2.5, -4.4) Å."}, "sites_and_saddles_in_RPBE": {"lowest site": {"place": "an hcp hollow (above an atom of the second layer)", "nearest_neighbours_A": "2 Co at 2.20, 1 Si at 2.41", "height_over_the_clean_slab's_outermost_atom_A": 1.52, "most_displaced_atom_of_the_slab": "Si, by 0.30 Å", "adatom's_Bader_charge_e": 0.24, "adatom's_Hirshfeld_moment_muB_along_the_top_layer's": -0.49, "change_in_the_work_function_eV": -0.73, "atoms_around_the_adatom_A": "Mo 0.00 0.00 0.00; Co 1.34 -0.79 -1.56; Co -0.02 1.55 -1.56; Si -1.61 -0.93 -1.53; Co 2.44 1.41 -1.55; Co -0.09 -2.93 -1.55; Co -2.59 1.39 -1.55; Co -0.10 -0.06 -3.51; Si 3.69 -0.77 -1.53; Si 1.17 3.58 -1.53; Co 2.40 -2.97 -1.56; Co -1.37 3.57 -1.56"}, "saddle of the hop": {"energy_over_the_lowest_site_eV": 0.191, "place": "0.3 Å from a bridge", "nearest_neighbours_A": "2 Co at 2.18, 1 Co at 2.41", "height_over_the_clean_slab's_outermost_atom_A": 1.61, "most_displaced_atom_of_the_slab": "Co, by 0.17 Å", "adatom's_Bader_charge_e": 0.4, "adatom's_Hirshfeld_moment_muB_along_the_top_layer's": -0.69, "change_in_the_work_function_eV": -0.77, "adatom's_rough_share_of_the_motion_along_the_path": 0.74, "atoms_around_the_adatom_A": "Mo 0.00 0.00 0.00; Co -0.89 1.11 -1.65; Co 0.52 -1.33 -1.65; Co 1.63 0.94 -1.51; Si -2.05 -1.18 -1.55; Si 0.40 3.13 -1.62; Si 2.91 -1.22 -1.62; Co -0.86 -0.50 -3.66; Co -0.86 -3.41 -1.67; Co -3.38 0.96 -1.67; Co 0.40 1.67 -3.68; Co 1.65 -0.49 -3.68; Co 1.65 -3.45 -1.66; Co -2.16 3.15 -1.66"}, "other site 1": {"energy_over_the_lowest_site_eV": 0.165, "place": "an fcc hollow (above no atom of the second layer)", "nearest_neighbours_A": "2 Co at 2.20, 1 Si at 2.40", "height_over_the_clean_slab's_outermost_atom_A": 1.58, "most_displaced_atom_of_the_slab": "Si, by 0.25 Å", "adatom's_Bader_charge_e": 0.23, "adatom's_Hirshfeld_moment_muB_along_the_top_layer's": -0.45, "change_in_the_work_function_eV": -0.73, "atoms_around_the_adatom_A": "Mo 0.00 0.00 0.00; Co 0.01 -1.53 -1.59; Co 1.32 0.76 -1.59; Si -1.54 0.89 -1.62; Co 2.48 -1.43 -1.62; Co -2.57 -1.40 -1.60; Co -0.07 2.93 -1.60; Co -1.30 -0.69 -3.58; Co -0.05 1.47 -3.58; Co 1.20 -0.69 -3.66; Si 1.19 -3.59 -1.59; Si 3.70 0.77 -1.59; Co -1.34 -3.57 -1.64; Co 2.42 2.94 -1.64"}}, "clean_surface": {"work_function_eV": {"RPBE": 4.63, "r²SCAN+rVV10": 4.66}, "top_layer's_d_band_centre_from_the_Fermi_level_eV": {"RPBE": {"Co": -1.38}}, "largest_Hirshfeld_moment_of_an_atom_muB": {"RPBE": 1.82, "r²SCAN+rVV10": 1.83}}, "free_atom": {"moment_muB": {"RPBE": 6.0, "r²SCAN+rVV10": 6.0}}, "run_times": ["r²SCAN+rVV10 relaxation of a bulk metal in the DFT code (2 atoms): 14 s on 8 vCPUs (AMD EPYC).", "r²SCAN+rVV10 relaxation of a clean slab (64 atoms): 299 s on 16 vCPUs (AMD EPYC).", "RPBE relaxation of a bulk metal in the DFT code (2 atoms): 13 s on 8 vCPUs (AMD EPYC).", "RPBE relaxation of a clean slab, 2 runs (64 atoms): 57 to 150 s each on 16 vCPUs (AMD EPYC).", "search for sites and paths on the learned potential PET-OMat-S v1.0.0 (65 atoms): 154 s on 8 vCPUs (AMD EPYC).", "RPBE single points that steer the search in the DFT code, 4 runs (65 atoms): 260 to 458 s each on 16 vCPUs (AMD EPYC, Intel Xeon).", "search for sites and paths on the learned potential PET-OMat-S v1.0.0, corrected to the DFT points so far, 6 runs (65 atoms): 101 to 257 s each on 8 vCPUs (AMD EPYC, Intel Xeon).", "RPBE points that settle a minimum, and its search for lower states, in the DFT code, 2 runs (65 atoms): 227 to 314 s each on 16 vCPUs (AMD EPYC, Intel Xeon).", "RPBE points that settle a saddle, and its search for lower states, in the DFT code, 2 runs (65 atoms): 654 to 1,056 s each on 16 vCPUs (Intel Xeon).", "RPBE single point of a clean slab, with the search for lower states, in the DFT code (64 atoms): 350 s on 16 vCPUs (Intel Xeon).", "RPBE states of a free atom in the DFT code (1 atoms): 9 s on 8 vCPUs (AMD EPYC).", "RPBE single points for the adatom's vibrations in the DFT code, 2 runs (65 atoms): 300 to 660 s each on 16 vCPUs (AMD EPYC, AMD EPYC 9755).", "r²SCAN+rVV10 single point of a clean slab, with the search for lower states, in the DFT code (64 atoms): 279 s on 16 vCPUs (AMD EPYC).", "r²SCAN+rVV10 states of a free atom in the DFT code (1 atoms): 32 s on 8 vCPUs (AMD EPYC).", "r²SCAN+rVV10 points that settle a minimum, and its search for lower states, in the DFT code, 2 runs (65 atoms): 1,535 to 1,839 s each on 16 vCPUs (AMD EPYC 9755, Intel Xeon).", "r²SCAN+rVV10 points that settle a saddle, and its search for lower states, in the DFT code, 2 runs (65 atoms): 861 to 2,066 s each on 16 vCPUs (Intel Xeon)."]}